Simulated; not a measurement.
{"subject": "Segregation of W in place of Al to the (101)[010] symmetric tilt boundary of CuAl2 (θ phase)", "series": ["Guests in place of Al at the (101)[010] symmetric tilt boundary of CuAl2 (θ phase), in which the guest changes", "W in place of Al at the grain boundaries of CuAl2 (θ phase), in which the boundary changes"], "method": "Plane-wave PAW r²SCAN, at a cutoff of 450 eV, with no spin–orbit coupling, zero-point energy or entropy. The periodic cell has 168 sites and one guest for every 0.92 nm² of the boundary, 9.8 Å from its images. Its size is fixed, and its second boundary, whose atoms are held, is 13.3 Å away. The learned potential PET-MAD proposed forms at the boundary from 42 starts. r²SCAN relaxed 5 of those forms, mostly the likeliest to be lowest. The perfect crystal, in a cell of 96 sites, was searched likewise. Throughout, the perfect crystal included, the guest replaces one Al atom. It may prefer another sort of site, which isn't compared here. A guest beside a vacancy wasn't tried, and a large one may lie lower there. Relaxations ran to 0.015 eV/Å, looser than the program's default, on 4 k-points with a Gaussian smearing of 0.25 eV. Each energy is a single point on 23 k-points, at a smearing of 0.15 eV, with a search for lower electronic states, extrapolated to no smearing. In those the program solves a few k-points and interpolates to the rest, which isn't its default, and the search's trials take a coarser mesh. The other cells' meshes are about as dense. The other methods are such single points on r²SCAN's lowest structures, scaled to their own volume of CuAl2: PBEsol (360 eV, lengths × 1.0011) and RPBE (360 eV, lengths × 1.0199). Neighbours are an element's atoms up to 1.25 times as far as its nearest. A Bader charge is left out where the program warned that the basins are ill-defined. A segregation energy is a form's energy less that of the guest's lowest form in the perfect crystal, so a negative one means that the boundary binds it. Whether the guest would dissolve or precipitate isn't tested.", "known_errors": "In our tests on 6 cases in conducting compounds, twice the area moved the lowest segregation energy by 0.03 eV on average (3% of the mean size, and at most 0.05 eV), and the change in the work of separation by 0.02 eV on average (2% of the mean size, and at most 0.03 eV). Harder searches on other potentials found a form over 0.05 eV lower, in the bulk or at the boundary, in 1 of 20 random cases, and on the faces in 1 of 20. The wider cells were of NiAl, RuAl and TiN, the searches were in those, ZrN and TaN, and neither had a silicide or an antisite.", "lab_check": "Too few measurements could be compared to pass or fail our segregation energies in conducting compounds. Against the only one, a loosely measured free energy in NiAl, r²SCAN bound the guest too strongly, by 438% of the measured size.", "clean_boundary": {"method": "r²SCAN", "crystal": "θ phase", "disorientation_deg": 77.37, "energy_J_m2": 0.232, "excess_volume_A": 0.16, "work_of_separation_J_m2": 2.21, "roomiest_hole_radius_A": 1.97, "roomiest_hole_radius_in_the_bulk_A": 1.85, "repeat_in_coincidence_cells": 1, "found_by": "A search of 2,770 trials on interatomic potentials, ranked by the learned PET-MAD, varied the grains' slide, the boundary's number of atoms and its repeat, at the crystal's composition. r²SCAN relaxed the lowest candidates, and this is the lowest of those that ended soundly, or the simplest that ties with it. Another form lies within 3% of its energy."}, "in_the_perfect_crystal": [{"form": "in place of Al", "r²SCAN": {"site_without_the_guest": {"neighbours": "4 Cu at a mean 2.56 Å and 11 Al at a mean 3.04 Å", "Voronoi_volume_A3": 15.6}, "guest_off_that_site_A": 0.32, "guest_to_neighbours_A": {"Al": [2.56, 2.88, 2.89, 2.89, 2.89, 2.9, 2.9, 3.02, 3.02], "Cu": [2.71, 2.71, 2.72, 2.72]}, "guest_Voronoi_volume_A3": 15.6, "largest_move_of_the_host_A": 0.18, "guest_Bader_charge_e": -0.92}}], "at_the_boundary": [{"form": "in place of Al, 1.4 Å from the plane", "such_places_per_nm2": 8.67, "r²SCAN": {"site_without_the_guest": {"neighbours": "4 Cu at a mean 2.58 Å and 11 Al at a mean 3.07 Å", "Voronoi_volume_A3": 16.3}, "guest_off_that_site_A": 0.6, "guest_to_neighbours_A": {"Al": [2.62, 2.72, 2.76, 2.78, 2.83, 2.93, 2.95, 2.95, 3.07], "Cu": [2.78, 2.87, 2.88, 2.89]}, "guest_Voronoi_volume_A3": 16.1, "largest_move_of_the_host_A": 0.35, "guest_Bader_charge_e": -1.39, "segregation_energy_eV": -0.19}}, {"form": "in place of Al, 2.4 Å from the plane", "such_places_per_nm2": 8.67, "r²SCAN": {"site_without_the_guest": {"neighbours": "4 Cu at a mean 2.59 Å and 9 Al at a mean 2.98 Å", "Voronoi_volume_A3": 15.8}, "guest_to_neighbours_A": {"Al": [2.58, 2.66, 2.8, 2.91, 2.92, 2.93, 3.01, 3.06, 3.16], "Cu": [2.65, 2.68, 2.74, 2.77]}, "guest_Voronoi_volume_A3": 15.4, "largest_move_of_the_host_A": 0.21, "guest_Bader_charge_e": -1.19, "segregation_energy_eV": -0.1}}, {"form": "in place of Al, 3.5 Å from the plane", "such_places_per_nm2": 8.67, "r²SCAN": {"site_without_the_guest": {"neighbours": "4 Cu at a mean 2.54 Å and 10 Al at a mean 3.04 Å", "Voronoi_volume_A3": 15.7}, "guest_to_neighbours_A": {"Al": [2.58, 2.75, 2.79, 2.89, 2.91, 2.95, 3.04, 3.07, 3.22], "Cu": [2.64, 2.68, 2.69, 2.69]}, "guest_Voronoi_volume_A3": 15.3, "largest_move_of_the_host_A": 0.27, "guest_Bader_charge_e": -1.17, "segregation_energy_eV": 0.11}}, {"form": "in place of Al, on the plane (the roomiest site)", "such_places_per_nm2": 4.34, "r²SCAN": {"site_without_the_guest": {"neighbours": "4 Cu at a mean 2.61 Å and 13 Al at a mean 3.23 Å", "Voronoi_volume_A3": 17.3}, "guest_off_that_site_A": 0.55, "guest_to_neighbours_A": {"Cu": [2.65, 2.67, 2.7, 3.16], "Al": [2.66, 2.79, 2.85, 2.86, 2.9, 2.93, 2.94, 3.08, 3.12, 3.13]}, "guest_Voronoi_volume_A3": 16.3, "largest_move_of_the_host_A": 0.3, "segregation_energy_eV": 0.25}}, {"form": "in place of Al, on the plane (the tightest site)", "such_places_per_nm2": 4.34, "r²SCAN": {"site_without_the_guest": {"neighbours": "4 Cu at a mean 2.48 Å and 9 Al at a mean 2.94 Å", "Voronoi_volume_A3": 14.5}, "guest_off_that_site_A": 0.51, "guest_to_neighbours_A": {"Cu": [2.53, 2.53, 2.71, 2.81], "Al": [2.6, 2.6, 2.67, 2.68, 2.68, 2.81]}, "guest_Voronoi_volume_A3": 14.5, "largest_move_of_the_host_A": 0.19, "guest_Bader_charge_e": -2.1, "segregation_energy_eV": 0.43}}], "lowest_form": {"segregation_energy_eV": {"r²SCAN": -0.19, "PBEsol": -0.14, "RPBE": -0.19}, "agreement": "The methods agree on the sign. In r²SCAN, PBEsol and RPBE the boundary binds the guest. They span 0.05 eV, or 26% of the largest."}, "cohesion": {"method": "The cell is parted at the weakest cut that was found for the clean boundary (others may be as weak) by 13 Å of vacuum, with a dipole correction, and relaxed. The change in the work of separation is the guest's energy on the faces less that in its lowest form at the boundary (Rice and Wang's measure), so a positive one strengthens it and a negative one embrittles it. This is ideal brittle parting, with no plasticity, and it matters only as far as the guest gathers there. r²SCAN relaxed 3 of the potential's forms on the faces.", "lab_check": "Too few measurements could be compared to pass or fail our changes to cohesion in conducting compounds. r²SCAN had the right sign for 0 of 2 guests that mechanical tests find to strengthen NiAl's boundaries, or for 2 of 2 with the guest left where the cut finds it. No other compound was checked.", "with_the_guest_in_its_lowest_form_on_or_just_under_either_face": {"form": "in place of Al, 2.7 Å beneath the outermost plane of a face that ends in Al and Cu", "r²SCAN": {"site_without_the_guest": {"neighbours": "4 Cu at a mean 2.54 Å and 11 Al at a mean 3.03 Å", "Voronoi_volume_A3": 15.4}, "guest_to_neighbours_A": {"Al": [2.59, 2.77, 2.8, 2.85, 2.89, 3.01, 3.03, 3.07, 3.08, 3.22], "Cu": [2.62, 2.66, 2.69, 2.71]}, "guest_Voronoi_volume_A3": 15.3, "largest_move_of_the_host_A": 0.26, "guest_Bader_charge_e": -1.07, "change_in_work_function_eV": 0.08, "segregation_energy_eV": 0.14}, "change_in_work_of_separation_eV_per_guest": {"r²SCAN": 0.33, "PBEsol": 0.24, "RPBE": 0.27}, "at_this_coverage": {"r²SCAN": {"J_m2": 0.06, "percent_of_the_clean_work": 2.6}}, "agreement": "The methods agree on the sign. In r²SCAN, PBEsol and RPBE it raises the work of separation of the boundary. They span 0.09 eV, or 27% of the largest."}, "with_the_guest_left_where_that_cut_finds_it": "That cut misses the guest, which stays 1.9 Å under a face."}, "structure": {"about": "The lowest form at the boundary, relaxed in r²SCAN, in Å, from the guest outwards. The boundary is normal to z.", "cell": [[9.002, -3.842, 0.0], [6.001, 7.685, 0.0], [0.0, 0.0, 26.559]], "atoms": "W 0.00 0.00 0.00; Al -1.59 -1.31 1.62; Al -1.45 1.82 1.42; Al 1.36 -1.92 1.43; Al -1.40 -1.11 -2.13; Cu -0.50 1.25 -2.44; Al 0.45 -2.63 -0.95; Cu -0.49 2.76 -0.59; Cu 2.49 0.38 1.41; Cu 2.60 -1.16 -0.49; Al 1.46 -0.28 -2.52; Al 0.45 0.33 2.89; Al -2.53 1.20 -0.94; Al 1.35 2.52 1.13; Cu -3.36 -1.13 -0.50; Al 3.39 1.17 -0.91; Al 1.55 2.70 -2.06; Cu -3.51 0.41 1.46; Cu -0.55 -3.55 1.45; Cu -0.44 -0.28 -4.31; Cu -0.43 2.73 3.40; Cu 2.57 -2.66 -2.38; Cu 2.56 -1.17 3.39; Al -2.62 -3.65 -0.12; Cu -0.49 4.25 1.43; Al 0.45 -2.74 3.78; Al -2.57 1.18 3.78; Al 0.53 -2.61 -3.95; Al -1.43 3.59 -2.79; Al 4.45 -1.20 1.46; Al -2.50 1.22 -3.97; Al -2.52 4.17 -0.16; Cu -3.43 -2.64 -2.37; Cu -3.44 -1.15 3.40; Al 4.59 1.68 1.42; Al 0.49 2.06 -4.63; Al -4.49 -2.03 1.42; Al 4.57 -1.13 -2.07; Al -1.40 -4.13 -2.75; Al -4.39 -0.30 -2.73; Al 3.41 1.14 3.78; Al -1.42 -1.20 4.90; Al 3.42 1.16 -3.90; Cu -0.46 1.14 5.19; Al -2.58 -3.61 2.99; Al 1.47 -5.02 1.50; Al -5.52 0.33 -0.11; Al -2.50 -1.79 -4.63; Al 1.57 -4.97 -2.09; Al -2.53 4.13 3.01; Al 1.57 -0.34 5.57; Al 1.56 2.68 4.94; Al 1.59 -0.30 -5.82; Al 3.50 -1.80 -4.61; Cu 2.55 3.55 -4.26; Cu 5.51 1.21 -2.39; Al -5.56 -2.64 -0.95; Cu 5.58 2.73 -0.53; Al -5.57 0.28 3.01; Cu 2.53 -2.69 5.25; Cu -0.46 -1.80 -6.16; Cu 2.55 -4.13 -4.28; Al -1.42 0.55 -6.51; Al -1.43 3.51 5.61; Al 4.56 -1.18 4.93; Cu -3.46 -2.68 5.24; Cu 2.54 2.04 -6.14; Al -1.43 3.56 -5.81; Cu 5.51 -0.27 -4.28; Cu 5.53 2.65 3.41; Cu -0.47 -0.33 7.10; Al -1.43 -4.18 5.60; Al -4.43 -0.34 5.60; Al 1.57 -5.03 4.92; Al -5.56 -2.67 3.79; Al -5.48 -2.62 -3.95; Al -1.42 -4.13 -5.82; Al -4.41 -0.29 -5.81; Al 0.49 -2.68 6.79; Al -2.51 1.17 6.78; Cu -3.47 2.05 -6.15; Al 1.59 -3.28 -6.49; Cu 5.52 1.15 5.26; Al 3.47 1.16 6.79; Al 0.48 2.01 7.45; Al 4.58 0.56 -6.48; Al 0.50 2.05 -7.68; Al 1.59 4.39 -6.49; Al -2.52 -1.82 7.46; Al 6.49 2.06 -4.62; Al -2.51 -1.80 -7.69; Cu 2.53 3.52 7.13; Al 0.50 -0.96 -8.36; Al 3.48 -1.84 7.47; Cu 2.53 0.55 -8.04; Al 3.49 -1.79 -7.68; Cu 2.53 -4.18 7.13; Cu -0.47 -3.29 -8.05; Cu -3.47 0.55 -8.05; Al 1.57 -0.32 8.65; Cu 5.52 -0.33 7.13; Cu -6.46 -1.79 -6.15; Al -5.51 -2.68 6.80; Cu -0.47 4.39 -8.04; Al -2.50 2.88 -8.35; Cu -0.47 -1.82 8.99; Al -1.43 0.53 9.32; Al -1.43 3.51 8.66; Al 3.50 2.88 -8.35; Cu 2.52 2.02 9.00; Al -1.37 0.54 -9.49; Al -1.43 -4.16 8.66; Al -4.43 -0.32 8.66; Cu -3.47 2.02 9.00; Al 1.57 -3.31 9.33; Al -5.51 -0.96 -8.36; Al 6.48 2.01 7.47; Al 1.63 -3.30 -9.50; Cu 2.50 -0.99 -9.91; Al 6.49 2.05 -7.69; Cu -0.50 2.85 -9.91; Al 4.57 0.53 9.33; Al 1.58 4.37 9.33; Al 1.60 1.41 -10.29; Cu -3.50 -0.99 -9.91; Al 4.63 0.54 -9.49; Al 1.63 4.39 -9.49; Al -1.41 -2.44 -10.29; Al 0.48 2.03 10.52; Al -2.52 -1.81 10.52; Cu -0.50 -4.83 -9.91; Cu 2.53 0.53 10.88; Cu -6.48 -1.83 9.00; Al 3.49 -1.82 10.53; Al 0.49 -0.97 11.19; Al -4.41 1.40 -10.29; Cu -0.48 -3.31 10.88; Cu -3.47 0.53 10.88; Al -1.41 5.25 -10.29; Cu -0.47 4.38 10.89; Al -2.51 2.87 11.20; Al 0.61 -0.95 -11.86; Cu -0.43 1.31 -11.86; Al 3.49 2.87 11.20; Al -2.47 -0.08 -11.86; Al 3.54 -0.08 -11.86; Cu 2.57 -2.53 -11.86; Al -1.37 0.54 12.33; Al -2.39 2.90 -11.86; Al 0.53 3.76 -11.86; Al 0.53 -3.92 -11.86; Al -5.51 -0.97 11.19; Al 6.48 2.03 10.52; Cu -3.43 -2.53 -11.86; Al 3.61 2.90 -11.86; Al 1.63 -3.30 12.33; Cu 2.50 -0.99 12.74; Al -5.40 -0.95 -11.86; Cu -0.50 2.85 12.74; Cu 5.57 1.31 -11.86; Al 4.63 0.54 12.33; Al 1.63 4.38 12.34; Cu -3.50 -0.99 12.74; Al 1.60 1.41 13.13; Al -1.41 -2.44 13.13; Cu -0.50 -4.83 12.74; Al -4.41 1.40 13.13; Al -1.41 5.25 13.13"}, "run_times": ["relaxations with the learned potential PET-MAD, which propose the guest's sites, 3 runs (96 to 168 atoms): 81 to 364 s each on 16 vCPUs (AMD EPYC).", "r²SCAN relaxation, 13 runs (96 to 168 atoms): 84 to 884 s each on 8 vCPUs (AMD EPYC, Intel Xeon).", "r²SCAN single point, with a search for lower electronic states, in the DFT code (96 atoms): 375 s on 8 vCPUs (AMD EPYC).", "r²SCAN single point, with a search for lower electronic states, in the DFT code, 6 runs (96 to 168 atoms): 21 to 42 s each on one H200.", "PBEsol stresses of the perfect crystal, for its lattice, in the DFT code (6 atoms): 51 s on 16 vCPUs (AMD EPYC).", "PBEsol single point, with a search for lower electronic states, in the DFT code, 2 runs (96 atoms): 158 to 183 s each on 8 vCPUs (AMD EPYC).", "RPBE stresses of the perfect crystal, for its lattice, in the DFT code (6 atoms): 49 s on 16 vCPUs (AMD EPYC).", "RPBE single point, with a search for lower electronic states, in the DFT code, 2 runs (96 atoms): 138 to 227 s each on 8 vCPUs (AMD EPYC).", "r²SCAN single point, with a search for lower electronic states, in the DFT code, 4 runs (168 atoms): 29 to 43 s each on one H100.", "PBEsol single point, with a search for lower electronic states, in the DFT code (168 atoms): 25 s on one H100.", "PBEsol single point, with a search for lower electronic states, in the DFT code, 4 runs (168 atoms): 16 to 27 s each on one H200.", "RPBE single point, with a search for lower electronic states, in the DFT code, 5 runs (168 atoms): 18 to 35 s each on one H200.", "r²SCAN relaxation, 2 runs (168 atoms): 21 to 22 s each on one H100.", "r²SCAN relaxation (168 atoms): 33 s on one H200."]}